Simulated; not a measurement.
{"formula": "Ba2Cm(BO3)2Cl", "space_group": "P2_1/m", "property": "band gap", "method": {"name": "HSE06, without phonons or spin–orbit coupling, but for the values that name the coupling", "program": "dft", "known_error": "We have no test on such magnets, and in our tests on four magnetic dioxides of actinides HSE06 missed the measured gap by 0.3 eV on average."}, "notes": ["That is with the moments along c, and is only an estimate, since a magnet's band edges may be other states in the two methods.", "The remaining notes are on the crystal's structure and ground state.", "Nearly all the compounds of Cm from which the hull is built are copies of like elements' compounds, so a missing competing phase is likelier than usual.", "r²SCAN can choose the wrong magnetic order, or give one to a crystal that really has none."], "values": {"band_gap_eV": 5.13, "gap_type": "direct", "valence_top_at": "Γ", "conduction_bottom_at": "Γ", "least_direct_gap_eV": 5.13, "band_gap_with_spin_orbit_eV": 4.69}, "structure": {"cell": {"a": 6.533, "b": 5.361, "c": 11.484, "beta": 95.65}, "sites": [["Ba", "2e", 0.0958, 0.25, 0.2118], ["Ba", "2e", 0.3396, 0.25, 0.5718], ["Cm", "2e", 0.3455, 0.25, 0.9093], ["B", "2e", 0.6263, 0.25, 0.2814], ["B", "2e", 0.7898, 0.25, 0.9215], ["O", "2e", 0.4741, 0.25, 0.3556], ["O", "2e", 0.9876, 0.25, 0.8968], ["O", "4f", 0.2868, 0.5304, 0.7538], ["O", "4f", 0.3199, 0.5305, 0.0694], ["Cl", "2e", 0.8484, 0.25, 0.5829]], "relaxed_in": "r²SCAN", "starting_structure": "a guess, made by putting other elements into another crystal's structure, with its cell estimated from like compounds, by learned potentials and a fit to DFT's volumes"}, "ground_state": {"method": "r²SCAN", "program": "dft", "energy_above_hull_meV_per_atom": 0, "band_gap_eV": 3.72, "band_gap_with_spin_orbit_eV": 3.28, "magnetic_order": "antiferromagnetic"}, "notes_on_the_results": {"notes": ["The gap with spin–orbit coupling is HSE06's, less the 0.44 eV that the coupling takes from the gap in r²SCAN on this structure."]}, "run_times": {"this_property": ["HSE06 single point with band energies (24 atoms, 18 k-points, bands at 7 k-points, spin-polarised): 7.4 min on 16 vCPUs (Intel Xeon)."]}}